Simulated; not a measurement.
{"material": "K₀.₅Ag₀.₅Ta₀.₅Nb₀.₅O₃/YScO₃ on SrTiO₃(001)", "family": "junctions of perovskite oxides", "design": {"substrate": "SrTiO3", "face": "001", "first": "K0.5Ag0.5Ta0.5Nb0.5O3", "second": "YScO3"}, "junction": "K₀.₅Ag₀.₅Ta₀.₅Nb₀.₅O₃/YScO₃ on SrTiO₃(001)", "structure": "perovskite", "substrate": "SrTiO₃", "face": "(001)", "method": {"program": "dft", "version": "0.2.0 for most permittivities and relaxations of superlattices", "settings": "PAW at 520 eV. Each layer is relaxed in r²SCAN as a strained bulk crystal. Its band edges are those of a dielectric-dependent hybrid, which is PBE0 with its share of exact exchange set once to the inverse of the layer's electronic permittivity in r²SCAN. r²SCAN adds the shifts from a finer k-mesh and from spin–orbit coupling. The potentials at the atoms of an r²SCAN superlattice line up the two layers, whose middles are held while the interfaces relax, and the barriers are the mean of its two interfaces'."}, "check_against_measurements": {"summary": "The barrier for holes was compared with five measured junctions (Schafranek et al., 2011; Treske et al., 2015; Baniecki et al., 2017; Kim et al., 2019; Hoffmann et al., 2026), which are too few for a verdict. Two of the five are photoemission values that their authors think 0.3 and 0.4 eV too small, and two more junctions were left out since laboratories disagree. Its mean error was 0.58 eV in a value, more than the measured values' mean size of 0.34 eV, and 0.43 eV in a change between two junctions, which beats predicting no change (0.73 eV) only through one of the five. Two barriers calculated as 1.1 eV were measured as 0.16 and 0.30 eV, and one calculated as −0.54 eV as 0.15 eV. HSE06, which hadn't been chosen beforehand, did better on the same five, with 0.37 eV in a value and 0.16 eV in a change. The barrier for electrons did worse than predicting no change, with a mean error of 1.2 eV on six junctions, whose values were derived from valence offsets and gaps, or from tunnelling fits that their authors call underestimates (Kim et al., 2017 and 2019; Cho et al., 2021). Alloys and the gaps are unchecked.", "properties": {"barrier for holes": {"bar": "missed, with too few cases, an error in a change of 0.43 eV, against a bar of 0.35 and 0.73 for predicting no change, and an error in a value of 0.58 eV, against a bar of 0.17", "least_change_taken_as_resolved": "0.75 eV"}}, "failed": {"barrier for electrons": "an error in a change of 0.83 eV, against a bar of 0.13 and 0.27 for predicting no change"}}, "warnings": "An alloy is one small ordered cell, the interfaces are undoped, and the atoms don't vibrate. Whether a layer could be grown, or would relax its strain, separate or take another structure, is untested. Each bulk layer keeps a centre of inversion, so a ferroelectric is calculated unpolarised. The superlattice's free planes can polarise. In five junctions with a titanate, barring their moves in the plane changed the r²SCAN line-up by up to 0.05 eV. Relaxed in the DFT code's r²SCAN, eleven alloys' lattice constants lay from 0.1% below to 0.8% above the interpolated ones, so an alloy's strains can be out by that much. Two B cations in equal amounts are in rock-salt order, whose gap may be far from a random alloy's. The layers share an AO plane at one interface and a BO₂ plane at the other, and the barriers are the mean of the two. Those planes leave no charge even where the cations' valences differ, so any electron gas is left out.", "definitions": "The barrier for electrons is the second layer's conduction edge less the first's, and that for holes is the first's valence edge less the second's. Of the four methods, the last is the result, and the only one that the check against measurements speaks of. The substrate only sets the lattice in the plane. Strain is positive under tension, against a lattice that in an alloy is interpolated linearly between calculated ones.", "barriers_from_the_first_layer_into_the_second_eV": {"r²SCAN": {"electrons": 2.823, "holes": 0.184}, "HSE06": {"electrons": 3.153, "holes": 0.096}, "dielectric-dependent hybrid": {"electrons": 3.285, "holes": 0.468}, "that hybrid with spin–orbit coupling": {"electrons": 3.335, "holes": 0.501}}, "calculated_alignment": "straddling (type I)", "layers": [{"material": "K₀.₅Ag₀.₅Ta₀.₅Nb₀.₅O₃", "is_an_ordered_model_of_an_alloy": true, "strains_along_the_cell_vectors_in_the_plane_percent": [-1.37, -1.37], "principal_strains_in_the_plane_percent": [-1.37, -1.37], "strain_along_the_growth_percent": 0.91, "mean_bonds_A": {"Ta–O": 1.979, "Nb–O": 1.981}, "mean_B_O_B_angles_degrees": {"in the plane": 166.7, "across the plane": 169.4}, "electronic_permittivity_r2scan": 5.8, "share_of_exact_exchange": 0.172, "orbitals_of_the_edges_r2scan": {"valence": {"O 2p": 0.474, "Ag 4d": 0.525}, "conduction": {"Ta 5d": 0.423, "Nb 4d": 0.57}}, "gap_eV": {"r²SCAN": 2.008, "HSE06": 3.044, "dielectric-dependent hybrid": 3.091, "that hybrid with spin–orbit coupling": 2.999}, "structure_before_relaxing_A": {"symbols": ["O", "O", "O", "O", "O", "O", "O", "O", "O", "O", "O", "O", "Ta", "Nb", "Nb", "Ta", "K", "Ag", "K", "Ag"], "cell": [[5.524, 0.0, 0.0], [0.0, 5.524, 0.0], [0.0, 0.0, 7.987064]], "positions": [[1.2429, 1.5191, -0.199677], [4.0049, 1.2429, 0.199677], [1.5191, 4.2811, -0.199677], [4.2811, 4.0049, 0.199677], [0.2762, 0.0, 1.996766], [2.4858, 2.762, 1.996766], [1.2429, 1.5191, 4.193209], [4.0049, 1.2429, 3.793855], [1.5191, 4.2811, 4.193209], [4.2811, 4.0049, 3.793855], [-0.2762, 0.0, 5.990298], [3.0382, 2.762, 5.990298], [0.0, 0.0, 0.0], [2.762, 2.762, 0.0], [0.0, 0.0, 3.993532], [2.762, 2.762, 3.993532], [2.762, 0.0, 1.996766], [0.0, 2.762, 1.996766], [2.762, 0.0, 5.990298], [0.0, 2.762, 5.990298]]}, "structure_after_relaxing_A": {"symbols": ["O", "O", "O", "O", "O", "O", "O", "O", "O", "O", "O", "O", "Ta", "Nb", "Nb", "Ta", "K", "Ag", "K", "Ag"], "cell": [[5.524, 0.0, 0.0], [0.0, 5.524, 0.0], [-0.000542, -0.000283, 7.992962]], "positions": [[1.249363, 1.51161, 7.799511], [4.008679, 1.248463, -0.00014], [1.514779, 4.275254, 7.993102], [4.274095, 4.012107, 0.193451], [0.096251, 0.157596, 1.993934], [2.603864, 2.665817, 2.002553], [1.24987, 1.511929, 4.189917], [4.01022, 1.246571, 3.995881], [1.513237, 4.277146, 3.997081], [4.273588, 4.011788, 3.803045], [5.427207, -0.157879, 5.999028], [2.919594, 2.8579, 5.99041], [0.0, 0.0, -0.0], [2.762, 2.762, -0.0], [-0.000271, -0.000142, 3.996481], [2.761729, 2.761858, 3.996481], [2.786688, -0.024942, 1.998244], [0.017092, 2.744739, 1.998251], [2.73677, 0.024659, 5.994718], [-0.017635, 2.778978, 5.994712]]}}, {"material": "YScO₃", "is_an_ordered_model_of_an_alloy": false, "strains_along_the_cell_vectors_in_the_plane_percent": [-0.9, -0.9], "principal_strains_in_the_plane_percent": [-0.9, -0.9], "strain_along_the_growth_percent": 1.2, "mean_bonds_A": {"Sc–O": 2.094}, "mean_B_O_B_angles_degrees": {"in the plane": 141.0, "across the plane": 137.8}, "electronic_permittivity_r2scan": 4.34, "share_of_exact_exchange": 0.23, "orbitals_of_the_edges_r2scan": {"valence": {"O 2p": 0.965, "Y 4p": 0.006, "Y 4d": 0.026}, "conduction": {"O 2p": 0.058, "Sc 3d": 0.841, "Y 4d": 0.101}}, "gap_eV": {"r²SCAN": 5.015, "HSE06": 6.294, "dielectric-dependent hybrid": 6.843, "that hybrid with spin–orbit coupling": 6.835}, "structure_before_relaxing_A": {"symbols": ["O", "O", "O", "O", "O", "O", "O", "O", "O", "O", "O", "O", "Sc", "Sc", "Sc", "Sc", "Y", "Y", "Y", "Y"], "cell": [[5.524, 0.0, 0.0], [0.0, 5.524, 0.0], [0.0, 0.0, 7.925734]], "positions": [[1.2429, 1.5191, -0.198139], [4.0049, 1.2429, 0.198139], [1.5191, 4.2811, -0.198139], [4.2811, 4.0049, 0.198139], [0.276206, 0.0, 1.981434], [2.485794, 2.762, 1.981434], [1.2429, 1.5191, 4.161006], [4.0049, 1.2429, 3.764728], [1.5191, 4.2811, 4.161006], [4.2811, 4.0049, 3.764728], [-0.276206, 0.0, 5.944301], [3.038206, 2.762, 5.944301], [0.0, 0.0, 0.0], [2.762, 2.762, 0.0], [0.0, 0.0, 3.962867], [2.762, 2.762, 3.962867], [2.762, 0.0, 1.981434], [0.0, 2.762, 1.981434], [2.762, 0.0, 5.944301], [0.0, 2.762, 5.944301]]}, "structure_after_relaxing_A": {"symbols": ["O", "O", "O", "O", "O", "O", "O", "O", "O", "O", "O", "O", "Sc", "Sc", "Sc", "Sc", "Y", "Y", "Y", "Y"], "cell": [[5.524, 0.0, 0.0], [0.0, 5.524, 0.0], [0.0, 0.0, 7.977825]], "positions": [[1.083969, 1.679674, 7.428888], [3.845969, 1.082326, 0.548937], [1.678031, 4.441674, 7.428888], [4.440031, 3.844326, 0.548937], [0.709903, 0.29932, 1.994456], [2.052097, 3.06132, 1.994456], [1.083969, 1.679674, 4.537849], [3.845969, 1.082326, 3.439976], [1.678031, 4.441674, 4.537849], [4.440031, 3.844326, 3.439976], [4.814097, -0.29932, 5.983369], [3.471903, 2.46268, 5.983369], [-0.0, 0.0, 0.0], [2.762, 2.762, 0.0], [0.0, -0.0, 3.988913], [2.762, 2.762, 3.988913], [2.865009, -0.308366, 1.994456], [-0.103009, 2.453634, 1.994456], [2.658991, 0.308366, 5.983369], [0.103009, 3.070366, 5.983369]]}}], "superlattice": {"thicknesses_A": {"K₀.₅Ag₀.₅Ta₀.₅Nb₀.₅O₃": 22.0, "YScO₃": 25.9}, "atoms_held": [1, 3, 6, 8, 11, 14, 17, 20, 23, 26, 29, 31, 34, 36, 39, 42, 45, 48, 51, 53, 56, 59, 63, 66, 70, 73, 76, 79, 82, 85, 89, 92, 95, 98, 102, 105, 108, 111, 115, 118], "structure_before_relaxing_A": {"symbols": ["O", "O", "O", "O", "O", "O", "O", "O", "O", "O", "O", "O", "O", "O", "O", "O", "O", "O", "O", "O", "O", "O", "O", "O", "O", "O", "O", "O", "O", "O", "O", "O", "O", "Ta", "Ta", "Ta", "Nb", "Nb", "Nb", "Nb", "Nb", "Ta", "Ta", "Ta", "K", "K", "K", "Ag", "Ag", "Ag", "K", "K", "Ag", "Ag", "Ag", "O", "O", "O", "O", "O", "O", "O", "O", "O", "O", "O", "O", "O", "O", "O", "O", "O", "O", "O", "O", "O", "O", "O", "O", "O", "O", "O", "O", "O", "O", "O", "O", "O", "O", "O", "O", "O", "O", "O", "Sc", "Sc", "Sc", "Sc", "Sc", "Sc", "Sc", "Sc", "Sc", "Sc", "Sc", "Sc", "Sc", "Y", "Y", "Y", "Y", "Y", "Y", "Y", "Y", "Y", "Y", "Y", "Y", "Y"], "cell": [[5.524, 0.0, 0.0], [0.0, 5.524, 0.0], [-0.00149, -0.000778, 47.908577]], "positions": [[1.248415, 1.511115, 47.715126], [1.249363, 1.51161, 7.799511], [1.248821, 1.511327, 15.792473], [4.008137, 1.24818, 7.992822], [4.007595, 1.247897, 15.985784], [1.515321, 4.275537, 0.00014], [1.514779, 4.275254, 7.993102], [1.514237, 4.274971, 15.986064], [4.273553, 4.011824, 8.186413], [4.273011, 4.011541, 16.179375], [0.096251, 0.157596, 1.993934], [0.095709, 0.157313, 9.986896], [0.095167, 0.15703, 17.979858], [2.603864, 2.665817, 2.002553], [2.603322, 2.665534, 9.995515], [2.60278, 2.665251, 17.988477], [1.24987, 1.511929, 4.189917], [1.249328, 1.511646, 12.182879], [1.248786, 1.511363, 20.175841], [4.01022, 1.246571, 3.995881], [4.009678, 1.246288, 11.988843], [4.009136, 1.246005, 19.981805], [1.513237, 4.277146, 3.997081], [1.512695, 4.276863, 11.990043], [1.512153, 4.27658, 19.983005], [4.273588, 4.011788, 3.803045], [4.273046, 4.011505, 11.796007], [4.272504, 4.011222, 19.788969], [5.427207, 5.366121, 5.999028], [5.426665, 5.365838, 13.99199], [2.919594, 2.8579, 5.99041], [2.919052, 2.857617, 13.983372], [2.91851, 2.857334, 21.976334], [0.0, 0.0, -0.0], [5.523458, 5.523717, 7.992962], [5.522916, 5.523434, 15.985924], [2.761458, 2.761717, 7.992962], [2.760916, 2.761434, 15.985924], [5.523729, 5.523858, 3.996481], [5.523187, 5.523575, 11.989443], [5.522645, 5.523292, 19.982405], [2.761729, 2.761858, 3.996481], [2.761187, 2.761575, 11.989443], [2.760645, 2.761292, 19.982405], [2.786688, 5.499058, 1.998244], [2.786146, 5.498775, 9.991206], [2.785604, 5.498492, 17.984168], [0.017092, 2.744739, 1.998251], [0.01655, 2.744456, 9.991213], [0.016008, 2.744173, 17.984175], [2.73677, 0.024659, 5.994718], [2.736228, 0.024376, 13.98768], [5.506365, 2.778978, 5.994712], [5.505823, 2.778695, 13.987674], [5.505281, 2.778412, 21.980636], [1.082478, 1.678896, 23.426165], [1.082478, 1.678896, 31.40399], [1.082478, 1.678896, 39.381815], [3.844478, 1.081548, 24.524039], [3.844478, 1.081548, 32.501864], [3.844478, 1.081548, 40.479689], [3.845969, 1.082326, 0.548937], [1.67654, 4.440896, 23.426165], [1.67654, 4.440896, 31.40399], [1.67654, 4.440896, 39.381815], [4.43854, 3.843548, 24.524039], [4.43854, 3.843548, 32.501864], [4.43854, 3.843548, 40.479689], [4.440031, 3.844326, 0.548937], [0.708412, 0.298542, 25.969558], [0.708412, 0.298542, 33.947383], [0.708412, 0.298542, 41.925208], [2.050606, 3.060542, 25.969558], [2.050606, 3.060542, 33.947383], [2.050606, 3.060542, 41.925208], [1.082478, 1.678896, 28.512951], [1.082478, 1.678896, 36.490776], [1.082478, 1.678896, 44.468601], [3.844478, 1.081548, 27.415078], [3.844478, 1.081548, 35.392903], [3.844478, 1.081548, 43.370728], [1.67654, 4.440896, 28.512951], [1.67654, 4.440896, 36.490776], [1.67654, 4.440896, 44.468601], [4.43854, 3.843548, 27.415078], [4.43854, 3.843548, 35.392903], [4.43854, 3.843548, 43.370728], [4.812607, 5.223902, 21.980646], [4.812606, 5.223902, 29.958471], [4.812606, 5.223902, 37.936296], [4.812606, 5.223902, 45.914121], [3.470412, 2.461902, 29.958471], [3.470412, 2.461902, 37.936296], [3.470412, 2.461902, 45.914121], [5.52251, 5.523222, 23.975102], [5.52251, 5.523222, 31.952927], [5.52251, 5.523222, 39.930752], [2.76051, 2.761222, 23.975102], [2.76051, 2.761222, 31.952927], [2.760509, 2.761222, 39.930752], [2.762, 2.762, -0.0], [5.52251, 5.523222, 27.964015], [5.52251, 5.523222, 35.94184], [5.52251, 5.523222, 43.919665], [2.760509, 2.761222, 27.964015], [2.760509, 2.761222, 35.94184], [2.760509, 2.761222, 43.919665], [2.863518, 5.214856, 25.969558], [2.863518, 5.214856, 33.947383], [2.863518, 5.214856, 41.925208], [5.419501, 2.452856, 25.969558], [5.419501, 2.452856, 33.947383], [5.419501, 2.452856, 41.925208], [2.6575, 0.307588, 21.980646], [2.6575, 0.307588, 29.958471], [2.6575, 0.307588, 37.936296], [2.6575, 0.307588, 45.914121], [0.101519, 3.069588, 29.958471], [0.101519, 3.069588, 37.936296], [0.101519, 3.069588, 45.914121]]}, "structure_after_relaxing_A": {"symbols": ["O", "O", "O", "O", "O", "O", "O", "O", "O", "O", "O", "O", "O", "O", "O", "O", "O", "O", "O", "O", "O", "O", "O", "O", "O", "O", "O", "O", "O", "O", "O", "O", "O", "Ta", "Ta", "Ta", "Nb", "Nb", "Nb", "Nb", "Nb", "Ta", "Ta", "Ta", "K", "K", "K", "Ag", "Ag", "Ag", "K", "K", "Ag", "Ag", "Ag", "O", "O", "O", "O", "O", "O", "O", "O", "O", "O", "O", "O", "O", "O", "O", "O", "O", "O", "O", "O", "O", "O", "O", "O", "O", "O", "O", "O", "O", "O", "O", "O", "O", "O", "O", "O", "O", "O", "O", "Sc", "Sc", "Sc", "Sc", "Sc", "Sc", "Sc", "Sc", "Sc", "Sc", "Sc", "Sc", "Sc", "Y", "Y", "Y", "Y", "Y", "Y", "Y", "Y", "Y", "Y", "Y", "Y", "Y"], "cell": [[5.524, 0.0, 0.0], [0.0, 5.524, 0.0], [-0.00149, -0.000778, 47.908577]], "positions": [[1.123205, 1.509883, 47.333428], [1.249363, 1.51161, 7.799511], [1.257088, 1.503226, 15.77278], [4.008137, 1.24818, 7.992822], [4.02036, 1.272029, 16.023097], [1.58739, 4.388925, -0.547619], [1.514779, 4.275254, 7.993102], [1.502475, 4.267553, 15.963843], [4.273553, 4.011824, 8.186413], [4.245782, 4.033639, 16.183813], [0.176993, 0.153127, 1.941738], [0.095709, 0.157313, 9.986896], [0.160806, 0.14185, 17.982708], [2.500711, 2.686448, 2.052117], [2.603322, 2.665534, 9.995515], [2.509482, 2.693204, 18.00571], [1.237765, 1.499357, 4.23123], [1.249328, 1.511646, 12.182879], [1.313784, 1.46027, 20.30601], [4.024245, 1.248145, 3.954131], [4.009678, 1.246288, 11.988843], [3.951196, 1.120232, 19.899502], [1.503413, 4.281537, 4.041124], [1.512695, 4.276863, 11.990043], [1.731811, 4.402953, 20.312481], [4.259147, 4.028053, 3.798287], [4.273046, 4.011505, 11.796007], [4.431746, 3.881588, 19.608476], [5.407165, 5.363047, 6.000189], [5.426665, 5.365838, 13.99199], [2.929059, 2.846884, 6.008216], [2.919052, 2.857617, 13.983372], [3.237192, 2.648552, 21.860074], [-0.053736, 0.011222, 0.025858], [5.523458, 5.523717, 7.992962], [5.526528, 5.515979, 15.99537], [2.761458, 2.761717, 7.992962], [2.756528, 2.761319, 15.972817], [5.536365, 5.479124, 4.041614], [5.523187, 5.523575, 11.989443], [5.497394, 5.565174, 20.014997], [2.756885, 2.719368, 3.9593], [2.761187, 2.761575, 11.989443], [2.825913, 2.85273, 19.978767], [2.779923, 5.43572, 2.026856], [2.786146, 5.498775, 9.991206], [2.775933, 5.499278, 17.956934], [0.050972, 2.683815, 1.992164], [0.01655, 2.744456, 9.991213], [0.062299, 2.701733, 17.942703], [2.743778, 0.016856, 6.000274], [2.736228, 0.024376, 13.98768], [5.483726, 2.751139, 5.999822], [5.505823, 2.778695, 13.987674], [5.554392, 2.920127, 22.172615], [1.26605, 1.581461, 23.412934], [1.082478, 1.678896, 31.40399], [1.084549, 1.681267, 39.38092], [3.960625, 1.109278, 24.356887], [3.844478, 1.081548, 32.501864], [3.854305, 1.093495, 40.490302], [3.833878, 0.954362, 0.010005], [1.958544, 4.603997, 23.616496], [1.67654, 4.440896, 31.40399], [1.675472, 4.442962, 39.378505], [4.475209, 3.889396, 24.612072], [4.43854, 3.843548, 32.501864], [4.435066, 3.854109, 40.482333], [4.603319, 3.768998, 0.182471], [0.7435, 0.291987, 25.962423], [0.708412, 0.298542, 33.947383], [0.71896, 0.305085, 41.912563], [2.083741, 3.050988, 25.957543], [2.050606, 3.060542, 33.947383], [2.045151, 3.066525, 41.908055], [1.114074, 1.665605, 28.507607], [1.082478, 1.678896, 36.490776], [1.072417, 1.685064, 44.457038], [3.891607, 1.099419, 27.334701], [3.844478, 1.081548, 35.392903], [3.840545, 1.066474, 43.395695], [1.681806, 4.421523, 28.529882], [1.67654, 4.440896, 36.490776], [1.699407, 4.455482, 44.439244], [4.479091, 3.828494, 27.446694], [4.43854, 3.843548, 35.392903], [4.449367, 3.839082, 43.372734], [5.025642, 5.290295, 21.876636], [4.817584, 5.230465, 29.954209], [4.812606, 5.223902, 37.936296], [4.912969, 5.244734, 45.896796], [3.48132, 2.451771, 29.954129], [3.470412, 2.461902, 37.936296], [3.405812, 2.531376, 45.861798], [5.65494, 5.456644, 23.987796], [5.52251, 5.523222, 31.952927], [5.524099, 5.527396, 39.920701], [2.783604, 2.797543, 23.988037], [2.76051, 2.761222, 31.952927], [2.761332, 2.765905, 39.92273], [2.819146, 2.779871, 0.001801], [5.545191, 5.51712, 27.953665], [5.52251, 5.523222, 35.94184], [5.559373, 5.516921, 43.882402], [2.786583, 2.766008, 27.953754], [2.760509, 2.761222, 35.94184], [2.741993, 2.766025, 43.894123], [2.919069, 5.233165, 25.86404], [2.863518, 5.214856, 33.947383], [2.874945, 5.215592, 41.9248], [5.444271, 2.442046, 25.979985], [5.419501, 2.452856, 33.947383], [5.41756, 2.455495, 41.916342], [2.758961, 0.371562, 22.07748], [2.656585, 0.303391, 29.96013], [2.6575, 0.307588, 37.936296], [2.700699, 0.320392, 45.889987], [0.112184, 3.070275, 29.936682], [0.101519, 3.069588, 37.936296], [0.065626, 3.050204, 45.917369]]}}, "run_times": ["r²SCAN relaxation of a strained layer in the DFT code, 4 runs (20 atoms): 64 to 121 s each on 16 vCPUs (AMD EPYC, Intel Xeon).", "r²SCAN bands and permittivity of a strained layer in the DFT code, 2 runs (20 atoms): 51 to 167 s each on 16 vCPUs (AMD EPYC, Intel Xeon).", "r²SCAN, HSE06, dielectric-dependent hybrid and spin–orbit levels of a strained layer in the DFT code, 2 runs (20 atoms): 94 to 286 s each on 16 vCPUs (AMD EPYC, Intel Xeon).", "r²SCAN relaxation of the superlattice (120 atoms): 279 s on 16 vCPUs (Intel Xeon)."]}